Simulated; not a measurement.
{"formula": "Fe8Ir", "space_group": "I4/mmm", "property": "phonon-limited electrical resistivity", "method": {"name": "Harmonic phonons and their coupling to each spin's electrons by linear response in PBEsol, without spin–orbit coupling, and then the Boltzmann equation with the spins held in the ground state's order, whose result our own script scales to the converged plasma energies", "program": "dft", "known_error": "It leaves out magnons and disorder of the spins, and in our tests it gave 0.24 to 0.79 times the measured resistivities of seven magnets that are ordered at 300 K, and Fe's current a polarisation of 21%, against 77% measured in a film (arXiv:2412.20531)."}, "notes": ["Its metals are perfectly ordered here, and a real alloy of them may not be. The resistivity is the ordered model's. Scattering by disorder is left out, and can far outweigh the phonons', so the disordered alloy's may be many times higher.", "The mesh of phonons stands for a supercell 15 Å wide.", "The resistivity that is given without an axis is the inverse of the conductivity's mean over directions, any mean free path is a mean too, and each plasma energy a root mean square.", "The current is shared between the spins by Ziman's formula, as if only phonons scattered, and no collision flipped a spin.", "Magnons and disorder of the spins are left out. They add to the resistivity and mix the two spins' currents, the more so the nearer the ordering temperature is, which isn't calculated here. Spin–orbit coupling, which mixes the spins, is left out too, and may matter with Ir.", "A magnet's phonons are interpolated plainly, with no correction from the mesh for the Fermi surface, which can put λ a fifth or more off.", "These numbers are for spins that are held in order, which can itself make directions differ. If the real crystal orders only below 300 K, or not at all, then at 300 K its current isn't polarised, and any disordered moments may scatter more than the phonons do.", "It's in PBEsol since we don't run r²SCAN's linear response on magnets.", "The remaining notes are on the crystal's structure and ground state.", "r²SCAN puts the magnetic metals Cr, Fe and Co too low in energy beside many of their compounds, so one that has been made can seem unstable, most of all where that element is among its competing phases.", "r²SCAN can give a metal moments that are too large, or that the real one lacks, and can choose the wrong order."], "caution": "Some of these results are doubtful; see the notes after them.", "structure": {"cell": {"a": 8.709, "c": 2.894}, "sites": [["Fe", "8h", 0.33, 0.33, 0], ["Fe", "8i", 0.3355, 0, 0], ["Ir", "2a", 0, 0, 0]], "relaxed_in": "r²SCAN", "starting_structure": "a calculated one from the Alexandria database"}, "values": {"resistivity_300K_microohm_cm": 11, "resistivity_by_axis_300K_microohm_cm": {"a": 11, "c": 12}, "current_weighted_mean_free_path_300K_nm": 7.5, "currents_spin_polarisation_towards_the_majority_percent": 30, "largest_size_of_that_polarisation_along_any_direction_percent": 33, "carriers_by_spin": {"majority": {"plasma_energy_eV": 4.4, "states_at_fermi_level_per_eV_per_atom": 0.63, "electron_phonon_coupling_lambda": 0.27, "transport_electron_phonon_coupling": 0.3}, "minority": {"plasma_energy_eV": 3.2, "states_at_fermi_level_per_eV_per_atom": 0.29, "electron_phonon_coupling_lambda": 0.29, "transport_electron_phonon_coupling": 0.3}}}, "ground_state": {"method": "r²SCAN", "program": "dft", "energy_above_hull_meV_per_atom": 6, "magnetic_order": "ferromagnetic"}, "notes_on_the_results": {"notes": ["The values aren't for the structure given, but for the one to which it relaxes again in PBEsol, where its volume is 6.2% smaller. The moments within its atoms' spheres are 19% below the ground state's, and its net moment is 19.11 μB per formula unit, against the ground state's 22.53.", "Any mean free path isn't scaled to the converged plasma energies, and its convergence wasn't checked. With an eighth of the points on the mesh for the Fermi surface, the resistivity differs by up to 2%. For a spin that carries much of the current, the density of states on the mesh for the Fermi surface is 3% below the converged one, so λ is probably about as much too low. The phonons' own mesh wasn't refined."]}, "run_times": {"this_property": ["PBEsol single point, 2 runs (9 atoms, spin-polarised): 4 s (81 k-points) and 19 s (768 k-points) on 4 vCPUs (AMD EPYC).", "PBEsol relaxation (9 atoms, 375 k-points, spin-polarised, 6 steps): 26 s on 4 vCPUs (Intel Xeon Platinum 8488C).", "PBEsol DFPT electron–phonon coupling with its ground state and Boltzmann resistivity (9 atoms, 192 k-points, 24-point q-mesh, 5,184-point fine k- and q-mesh, spin-polarised): 1.7 h on 60 vCPUs (Intel Xeon).", "Together these used 103 vCPU-hours."]}}